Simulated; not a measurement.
{"formula": "Y3Zn4Sn2", "space_group": "C2/m", "property": "relaxed structure and formation energy", "method": {"name": "r²SCAN", "program": "dft", "known_error": "On alloys and other crystals with few anions or none in our tests, it missed measured formation enthalpies by 0.05 eV per atom and volumes by 1.5% on average. Its competing phases and elements may have used any of our builds. Put on one zero, their energies agreed within 0.13 meV per atom in nine of ten, but about one magnetic run in fifty ended in another state."}, "notes": ["A learned potential took the relaxation's first steps, and DFT finished it. No distortion of lower symmetry was looked for, except any that an order of spins or orbitals brings, so the crystal may be unstable against one.", "The values with spin–orbit coupling rest on a further run, with no atom moved. All the others leave it out.", "The hull is built from a list of measured and predicted phases of these elements, in the same method. Most of those were relaxed by a learned potential and then loosely by DFT, which in a few left the potential's cell as it was.", "In our tests the cohesive energies of 22 transition metals missed by 0.4 eV per atom on average, and a compound carries its elements' errors in proportion.", "The states at the Fermi level are averaged over about 0.1 eV.", "A label such as Y1 counts that element's sites, in the structure's order.", "The formation energy is relative to hcp Y (ferromagnetic in r²SCAN, unlike the real metal; the moments lower that metal by about 40 meV per Y atom), hcp Zn and grey Sn.", "Our list of phases has no other structure of this formula, so none was compared.", "r²SCAN puts grey tin, the reference for Sn, about 0.1 eV per atom too far below white tin, the metal (against the real difference in Mehl et al., arXiv:2010.07168). So a metal's formation energy can be about 0.1 eV too high for each Sn atom, as our fit to measured intermetallics also finds, with a wide scatter. That changes its energy above the hull only where elemental Sn is a competing phase."], "values": {"formation_energy_eV_per_atom": -0.595, "energy_above_hull_meV_per_atom": 19, "cohesive_energy_eV_per_atom": 3.35, "band_gap_eV": 0.0, "states_at_fermi_level_per_eV_per_atom": 0.34, "unenhanced_sommerfeld_coefficient_mJ_per_K2_per_mol_of_atoms": 0.81, "density_g_per_cm3": 6.42, "volume_Å3_per_atom": 21.99, "magnetic_order": "none", "formation_energy_with_spin_orbit_eV_per_atom": -0.597, "band_gap_with_spin_orbit_eV": 0.0, "states_at_fermi_level_with_spin_orbit_per_eV_per_atom": 0.34, "dimensions_of_bonding": 3, "is_polar": false, "nearest_neighbours_Å": {"Zn–Zn": 2.49, "Zn–Sn": 2.68, "Y–Zn": 2.97}, "neighbours": {"Y1": "8 Zn (2 at 2.98, 2 at 3.05 and 4 at 3.46 Å) and 4 Sn at 3.19 Å", "Y2": "8 Zn at 2.97 to 3.57 Å and 4 Sn (3 at 3.18 and 1 at 3.33 Å)", "Zn1": "2 Zn at 2.49 and 3.14 Å, 2 Sn at 2.68 Å and 6 Y at 2.97 to 3.57 Å", "Zn2": "3 Zn (2 at 2.51 and 1 at 3.14 Å), 1 Sn at 2.71 Å and 6 Y at 2.98 to 3.46 Å", "Sn": "3 Zn (2 at 2.68 and 1 at 2.71 Å) and 6 Y (3 at 3.18, 2 at 3.19 and 1 at 3.33 Å)"}, "shortest_distances_of_other_pairs_Å": {"Y–Y": 3.8}, "lowest_mixture_of_other_formulas": [{"formula": "Y2Zn5Sn", "space_group": "Cmcm", "share_of_atoms": 0.667, "formation_energy_eV_per_atom": -0.502, "structure_is_by_analogy": true}, {"formula": "Y5Sn4", "space_group": "Pnma", "share_of_atoms": 0.25, "formation_energy_eV_per_atom": -0.891, "structure_is_from": "the Materials Project"}, {"formula": "YZnSn", "space_group": "P6_3/mmc", "share_of_atoms": 0.083, "formation_energy_eV_per_atom": -0.685, "structure_is_from": "the Materials Project"}], "energy_above_that_mixture_meV_per_atom": 19}, "structure": {"cell": {"a": 11.042, "b": 4.448, "c": 8.557, "beta": 109.63}, "sites": [["Y", "2a", 0, 0, 0], ["Y", "4i", 0.3304, 0, 0.3337], ["Zn", "4i", 0.0156, 0, 0.3628], ["Zn", "4i", 0.2476, 0, 0.9309], ["Sn", "4i", 0.3857, 0, 0.7226]], "relaxed_in": "r²SCAN", "before_relaxation": {"source": "a calculated one from the Alexandria database", "space_group": "C2/m", "cell": {"a": 10.97, "b": 4.528, "c": 8.631, "beta": 111.07}, "sites": [["Y", "2a", 0, 0, 0], ["Y", "4i", 0.3314, 0, 0.3325], ["Zn", "4i", 0.0194, 0, 0.3653], ["Zn", "4i", 0.2519, 0, 0.9344], ["Sn", "4i", 0.3855, 0, 0.7222]]}}, "notes_on_the_results": {"notes": ["The relaxed crystal is itself among the listed phases, one from Alexandria.", "No lower state came from starting with parallel spins."]}, "run_times": {"relaxation_and_ground_state": ["The learned potential PET-MAD, first guess at the structure, which DFT may not use (9 atoms): 12 s on 4 vCPUs (AMD EPYC).", "r²SCAN single point, 2 runs (9 atoms): 14 s (192 k-points, light settings) and 18 s (50 k-points, spin-polarised) on 4 vCPUs (AMD EPYC).", "r²SCAN single point, 3 runs (9 atoms): from 8 s (192 k-points, spin-polarised, light settings) to 12 s (480 k-points) on 16 vCPUs (AMD EPYC), summing to 29 s.", "r²SCAN relaxation (9 atoms, 240 k-points, 6 steps): 16 s on 16 vCPUs (AMD EPYC).", "r²SCAN single point with band energies (9 atoms, 240 k-points, bands at 314 k-points): 19 s on 16 vCPUs (AMD EPYC).", "r²SCAN single point with density of states (9 atoms, 98 k-points, 784-point k-mesh for the density of states): 14 s on 16 vCPUs (AMD EPYC).", "r²SCAN+SOC single point with density of states (9 atoms, 98 k-points, 784-point k-mesh for the density of states): 35 s on 16 vCPUs (AMD EPYC).", "Together these used 33 vCPU-minutes."]}}